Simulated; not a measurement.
{"formula": "Ga3O3N", "space_group": "R-3m", "property": "spin–orbit splittings at the band edges", "method": {"name": "r²SCAN with spin–orbit coupling", "program": "dft", "known_error": "In our tests on 11 semiconductors with no atom heavier than tellurium, r²SCAN's split-off energies were typically 5% under the measured ones (in Carrier and Wei, arXiv:cond-mat/0403409), while its gaps are usually too narrow, and its spin splittings have had only one test against measurement (Sakano et al., arXiv:1205.3005)."}, "notes": ["The bands, and so the gap, were made self-consistent with spin–orbit coupling, with no atom moved.", "The crystal has an inversion, which with time reversal keeps every level twofold, so no band's spins are split.", "The remaining notes are on the crystal's structure and ground state.", "The gap in r²SCAN is typically 20 to 30% too narrow, by our tests."], "caution": "The crystal's structure or ground state is in some doubt; see the notes after the results.", "structure": {"cell": {"a": 5.841, "c": 14.555}, "sites": [["Ga", "3a", 0, 0, 0], ["Ga", "6c", 0, 0, 0.3631], ["Ga", "9d", 0.5, 0, 0.5], ["O", "18h", 0.1596, 0.8404, 0.0805], ["N", "6c", 0, 0, 0.2329]], "relaxed_in": "r²SCAN", "starting_structure": "a calculated one from the Materials Project"}, "values": {"r²SCAN_gap_without_the_coupling_eV": 2.46, "r²SCAN_gap_with_the_coupling_eV": 2.46, "valence_top_at": "Γ", "conduction_bottom_at": "Γ", "valence_spin_splitting_meV": 0, "valence_spin_splitting_coefficient_α_eV_Å": 0, "conduction_spin_splitting_meV": 0, "conduction_spin_splitting_coefficient_α_eV_Å": 0}, "ground_state": {"method": "r²SCAN", "program": "dft", "energy_above_hull_meV_per_atom": 49, "magnetic_order": "none"}, "notes_on_the_results": {"notes": ["Without the coupling, neither edge is a threefold level that lies clear of the other bands, so no split-off energy is given.", "The remaining notes are on the crystal's structure and ground state.", "Learned potentials relaxed some other structures of this formula and put them higher, and DFT didn't calculate them, so one may still be lower."]}, "run_times": {"this_property": ["r²SCAN+SOC single point with band energies (14 atoms, 4×4×4 k-mesh, with a search for the band edges over many further k-points): 5 s on 16 vCPUs (AMD EPYC)."]}}